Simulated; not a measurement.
{"formula": "WIr5Ga4", "space_group": "P4/mmm", "property": "electric field gradients and quadrupole couplings", "method": {"name": "r²SCAN", "program": "dft", "known_error": "These runs use's own PAW data, which differ from the ground state's."}, "notes": ["The gradients are for atoms at rest. Vzz is the tensor's principal value of largest size. A coupling is the size of eQVzz/h, for the isotope's tabulated quadrupole moment Q (Stone, IAEA, INDC(NDS)-0833, 2021). A site's number counts its element's sites in the structure's order.", "Spin–orbit coupling is left out, which can move the gradients at and beside W and Ir. In our tests it moved some heavy elements' by next to nothing, and Bi's in Bi₂Se₃ by over half.", "We haven't compared a gradient at W with measurement, so the known error doesn't cover it."], "caution": "Some of these results are doubtful; see the notes after them.", "structure": {"cell": {"a": 2.887, "c": 16.861}, "sites": [["W", "1a", 0, 0, 0], ["Ir", "1d", 0.5, 0.5, 0.5], ["Ir", "2h", 0.5, 0.5, 0.1093], ["Ir", "2h", 0.5, 0.5, 0.3044], ["Ga", "2g", 0, 0, 0.2089], ["Ga", "2g", 0, 0, 0.4028]], "relaxed_in": "r²SCAN", "starting_structure": "a calculated one from the Alexandria database"}, "values": {"sites": {"W": {"Vzz_1e21_V_per_m2": 7.63, "asymmetry": 0.0}, "Ir1": {"Vzz_1e21_V_per_m2": 19.6, "asymmetry": 0.0, "Vzz_axis": "along c", "isotope": "191Ir", "quadrupole_coupling_size_MHz": 388, "highest_NQR_line_MHz": 194}, "Ir2": {"Vzz_1e21_V_per_m2": 6.57, "asymmetry": 0.0, "Vzz_axis": "along c", "isotope": "191Ir", "quadrupole_coupling_size_MHz": 130, "highest_NQR_line_MHz": 64.9}, "Ir3": {"Vzz_1e21_V_per_m2": 18.4, "asymmetry": 0.0, "Vzz_axis": "along c", "isotope": "191Ir", "quadrupole_coupling_size_MHz": 363, "highest_NQR_line_MHz": 181}, "Ga1": {"Vzz_1e21_V_per_m2": -1.97, "asymmetry": 0.0, "isotope": "69Ga", "quadrupole_coupling_size_MHz": 8.15, "highest_NQR_line_MHz": 4.07}, "Ga2": {"Vzz_1e21_V_per_m2": -2.18, "asymmetry": 0.0, "isotope": "69Ga", "quadrupole_coupling_size_MHz": 9.03, "highest_NQR_line_MHz": 4.52}}}, "ground_state": {"method": "r²SCAN", "program": "dft", "energy_above_hull_meV_per_atom": 66, "magnetic_order": "none"}, "notes_on_the_results": {"notes": ["By Löwdin's projections in the DFT code, Ir1's d orbitals hold 8.15 electrons, and dxy + dx²−y² − (dxz + dyz)/2 − dz² is −0.04, with z along the axis of Vzz; Ir2's d orbitals hold 8.00 electrons, and dxy + dx²−y² − (dxz + dyz)/2 − dz² is −0.05, with z along the axis of Vzz; Ir3's d orbitals hold 8.16 electrons, and dxy + dx²−y² − (dxz + dyz)/2 − dz² is −0.04, with z along the axis of Vzz. These counts move charge from anions to cations, so they compare only between sites with like neighbours, and to about 0.03 electron. A positive imbalance makes Vzz more positive, but uneven p orbitals, which aren't counted, often outweigh it.", "The gradient at Ir1, Ir2 and Ir3 is less sure than the known error says.", "At W, Ga1 and Ga2, a coarser mesh of k-points may change the gradient by up to a quarter, or by 0.04 × 10²¹ V/m² where it is small."]}, "run_times": {"this_property": ["r²SCAN single point with electric field gradients (10 atoms, 2,904 k-points): 2.7 min on 4 vCPUs (Intel Xeon).", "r²SCAN single point with electric field gradients on a coarser k-mesh as a check (10 atoms, 1,452 k-points): 33 s on 4 vCPUs (Intel Xeon).", "r²SCAN single point (10 atoms, 576 k-points): 15 s on 4 vCPUs (AMD EPYC).", "Together these used 14 vCPU-minutes."]}}